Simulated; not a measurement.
{"formula": "Y2RuAl4Ge2", "space_group": "I4/mmm", "property": "Mössbauer parameters", "of": {"nucleus": "99Ru"}, "method": {"name": "r²SCAN", "program": "dft", "known_error": "In our tests its isomer shifts missed 11 measured ones by 0.06 mm/s on average, of a range of 1.9."}, "notes": ["The parameters are for atoms at rest. Velocities are for the γ ray of 89.4 keV. The coupling is eQVzz, for the excited level's tabulated quadrupole moment Q of +231 mb (Stone, IAEA, INDC(NDS)-0833, 2021).", "The isomer shift is against Ru metal, from the density at the nucleus by a straight line that is fitted to the measured shifts of 11 sites. Four of those are complex ions, which we calculated in salts of our own choice. We haven't compared this nucleus's calculated couplings with measured ones."], "caution": "Some of these results are doubtful; see the notes after them.", "values": {"sites": {"Ru": {"isomer_shift_mm_per_s": -0.12, "quadrupole_coupling_mm_per_s": 0.02}}}, "structure": {"cell": {"a": 4.183, "c": 19.75}, "sites": [["Y", "4e", 0, 0, 0.184], ["Ru", "2a", 0, 0, 0], ["Al", "8g", 0, 0.5, 0.0675], ["Ge", "4e", 0, 0, 0.3355]], "relaxed_in": "r²SCAN", "starting_structure": "a guess, made by putting other elements into another crystal's structure, and relaxing or resizing it with learned potentials"}, "ground_state": {"method": "r²SCAN", "program": "dft", "energy_above_hull_meV_per_atom": 0, "magnetic_order": "none"}, "notes_on_the_results": {"notes": ["At Ru, a coarser mesh of k-points changes the quadrupole coupling by 0.01 mm/s.", "So its gradient, in 10²¹ V/m², isn't given as a value: Vzz = +0.28 along c and η = 0.", "By Löwdin's projections, Ru's d orbitals hold 7.81 electrons, and dxy + dx²−y² − (dxz + dyz)/2 − dz² is +0.07, with z along the axis of Vzz. These counts move charge from anions to cations, so they compare only between sites with like neighbours, and to about 0.03 electron. A positive imbalance makes Vzz more positive, but uneven p orbitals, which aren't counted, often outweigh it."]}, "run_times": {"this_property": ["r²SCAN single point with electric field gradients (9 atoms, 2,352 k-points): 10 s on 16 vCPUs (AMD EPYC).", "r²SCAN single point with electric field gradients (9 atoms, 1,125 k-points): 20 s on 4 vCPUs (AMD EPYC).", "r²SCAN single point (9 atoms, 576 k-points): 18 s on 4 vCPUs (AMD EPYC).", "Together these used 5.2 vCPU-minutes."]}}